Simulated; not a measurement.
{"formula": "Ba6RhN", "space_group": "C2/m", "property": "plasma frequency and Fermi velocity", "method": {"name": "r²SCAN+rVV10", "program": "The DFT code and BoltzTraP2 26.3.1", "known_error": "In our tests on 28 metals, its plasma frequencies missed the measured ones by 13% in the median and were mostly too high, most of all in the magnets Fe and FeSn, at 1.7 and 2.6 times the measured."}, "notes": ["BoltzTraP2 interpolated the bands from 1806 irreducible k-points. The sums over the Fermi surface are at 300 K, without spin–orbit coupling. The plasma frequency is Drude's, unscreened. All electrons are taken to have one mean free path λ, which isn't calculated. Correlations that make electrons heavier are left out.", "These are the figures of the magnetic order that is given, and can change much with that order."], "values": {"plasma_frequency_eV": 1.21, "rms_fermi_velocity_1e5_m_per_s": 2.13, "resistivity_times_mean_free_path_1e-16_ohm_m2": 76.6, "lowest_plasma_frequency_eV": 0.88, "highest_plasma_frequency_eV": 1.49, "resistivity_times_mean_free_path_along_best_axis_1e-16_ohm_m2": 54.2, "resistivity_times_mean_free_path_along_worst_axis_1e-16_ohm_m2": 128}, "structure": {"cell": {"a": 7.429, "b": 13.516, "c": 7.417, "beta": 110.16}, "sites": [["Ba", "4i", 0.2632, 0, 0.724], ["Ba", "8j", 0.2274, 0.3583, 0.7402], ["Rh", "2a", 0, 0, 0], ["N", "2d", 0, 0.5, 0.5]], "relaxed_in": "r²SCAN+rVV10", "starting_structure": "a calculated one from the Alexandria database"}, "ground_state": {"method": "r²SCAN+rVV10", "program": "dft", "energy_above_hull_meV_per_atom": null, "magnetic_order": "antiferromagnetic", "kind_of_order_is_decided_in_this_method": false}, "notes_on_the_results": {"notes": ["The plasma frequency is 1.49 eV at 9° from a, 1.18 at 9° from the normal to the ab plane and 0.88 along b, with a root mean square of 1.21. On their own k-mesh, these sums have 0.54 states per eV and atom at the Fermi level.", "The resistivity times λ is 54.2 × 10⁻¹⁶ Ω m² at 6° from a, 77.7 at 6° from the normal to the ab plane and 128 along b, with a harmonic mean of 76.6.", "The remaining notes are on the crystal's structure and ground state.", "The magnetic order is undecided, since the lowest states are too close to rank with confidence. The spin density's absolute value adds up to 2.34 μB per formula unit, and the moments within atomic spheres, without their signs, to 0.07. Before it's relaxed, this state lies 15.8 meV per atom below the one without spin. DFT often gives a metal weak moments that the real one lacks, so this one's may not be real.", "The lowest ferrimagnetic state lies 0.8 meV per atom above this one, with the full k-points and before either is relaxed.", "The energy above the hull has no value, since the competing phases weren't searched for spins that no one atom holds, which could lower them too. The crystal's state without spin lies at least 73 meV per atom above the hull, by our list of measured and predicted phases in the same method, and perhaps much more."]}, "run_times": {"this_property": ["r²SCAN+rVV10 single point with band energies, 11 runs (16 atoms, 144 k-points, spin-polarised): from 2.8 min (bands at 100 k-points) to 8.3 min (bands at 320 k-points) on 16 vCPUs (Intel Xeon), summing to 68 min.", "BoltzTraP2, band interpolation and Boltzmann transport, 5 runs (16 atoms, 14 bands): from 3 s (100 irreducible k-points) to 29 s (1,806 irreducible k-points) on 4 vCPUs, summing to 45 s.", "Together these used 18 vCPU-hours."]}}